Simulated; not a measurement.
{"formula": "TiNbZn", "space_group": "P4/nmm", "property": "relaxed structure and formation energy", "method": {"name": "r²SCAN", "program": "dft", "known_error": "On alloys and other crystals with few anions or none in our tests, it missed measured formation enthalpies by 0.05 eV per atom and volumes by 1.5% on average. Its competing phases and elements may have used any of our builds. Put on one zero, their energies agreed within 0.13 meV per atom in nine of ten, but about one magnetic run in fifty ended in another state."}, "notes": ["A learned potential took the relaxation's first steps, and DFT finished it. No distortion of lower symmetry was looked for, except any that an order of spins or orbitals brings, so the crystal may be unstable against one.", "The hull is built from a list of measured and predicted phases of these elements, in the same method. Most of those were relaxed by a learned potential and then loosely by DFT, which in a few left the potential's cell as it was.", "In our tests the cohesive energies of 22 transition metals missed by 0.4 eV per atom on average, and a compound carries its elements' errors in proportion.", "The states at the Fermi level are averaged over about 0.1 eV.", "The formation energy is relative to ω-Ti (lower in r²SCAN than its usual form), bcc Nb and hcp Zn.", "Our list of phases has no other structure of this formula, so none was compared."], "structure": {"origin_choice": 2, "cell": {"a": 3.273, "c": 9.224}, "sites": [["Ti", "2c", 0.25, 0.25, 0.2447], ["Nb", "2c", 0.25, 0.25, 0.5877], ["Zn", "2c", 0.25, 0.25, 0.9242]], "relaxed_in": "r²SCAN", "before_relaxation": {"source": "a calculated one from the Alexandria database", "space_group": "P4/nmm", "origin_choice": 2, "cell": {"a": 3.294, "c": 9.29}, "sites": [["Ti", "2c", 0.25, 0.25, 0.2455], ["Nb", "2c", 0.25, 0.25, 0.5881], ["Zn", "2c", 0.25, 0.25, 0.9236]]}}, "values": {"formation_energy_eV_per_atom": -0.078, "energy_above_hull_meV_per_atom": 98, "cohesive_energy_eV_per_atom": 4.27, "band_gap_eV": 0.0, "states_at_fermi_level_per_eV_per_atom": 0.7, "unenhanced_sommerfeld_coefficient_mJ_per_K2_per_mol_of_atoms": 1.65, "density_g_per_cm3": 6.93, "volume_Å3_per_atom": 16.47, "magnetic_order": "none", "dimensions_of_bonding": 3, "is_polar": false, "nearest_neighbours_Å": {"Zn–Zn": 2.7, "Ti–Nb": 2.78}, "neighbours": {"Ti": "5 Nb (4 at 2.78 and 1 at 3.16 Å), 5 Zn (4 at 2.79 and 1 at 2.96 Å) and 4 Ti at 3.27 Å", "Nb": "5 Ti (4 at 2.78 and 1 at 3.16 Å), 8 Nb (4 at 2.82 and 4 at 3.27 Å) and 1 Zn at 3.10 Å", "Zn": "4 Zn at 2.70 Å, 5 Ti (4 at 2.79 and 1 at 2.96 Å) and 1 Nb at 3.10 Å"}, "lowest_mixture_of_other_formulas": [{"formula": "TiZn", "space_group": "P4/mmm", "share_of_atoms": 0.667, "formation_energy_eV_per_atom": -0.263, "structure_is_by_analogy": true}, {"formula": "Nb", "share_of_atoms": 0.333}], "energy_above_that_mixture_meV_per_atom": 98}, "notes_on_the_results": {"notes": ["No lower state came from starting with parallel or opposed spins."]}, "run_times": {"relaxation_and_ground_state": ["The learned potential PET-MAD, first guess at the structure, which DFT may not use (6 atoms): 16 s on 4 vCPUs (AMD EPYC).", "r²SCAN single point, 11 runs: from 8 s (6 atoms, 324 k-points, light settings) to 42 s (12 atoms, 192 k-points, spin-polarised, light settings) on 4 vCPUs (Intel Xeon), summing to 3.1 min.", "r²SCAN single point (12 atoms, 192 k-points, spin-polarised, light settings): 22 s on 16 vCPUs (Intel Xeon).", "r²SCAN relaxation (6 atoms, 384 k-points, 6 steps): 18 s on 4 vCPUs (Intel Xeon).", "r²SCAN single point with band energies (6 atoms, 432 k-points, bands at 205 k-points): 18 s on 4 vCPUs (Intel Xeon).", "Together these used 22 vCPU-minutes."]}}